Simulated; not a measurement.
{"formula": "FeSO4·H2O", "space_group": "C2/c", "property": "the elastic constants, and the bulk, shear and Young's moduli, in a hybrid", "method": {"name": "small strains in a hybrid, starting from the crystal as relaxed in r²SCANh", "program": "dft", "run_in": "r²SCANh", "as_run": ["The DFT code strained the relaxed crystal in r²SCANh. Its stresses aren't corrected for its coarse k-mesh, since we make no such correction for a magnetic insulator."], "by_quantity": ["bulk modulus: r²SCANh, Hill's mean"], "in_general": "The crystal is strained slightly along each independent direction, in the hybrid that relaxed it and its own magnetic order. Each cell's atoms are relaxed on a coarse k-mesh, and r²SCAN's change of stress on a fine one corrects for that, except in a magnetic or correlated insulator, or where a strain nearly closes r²SCAN's gap. The moduli are Hill's means at 0 K. The DFT code relaxes the crystal and each strained cell's atoms, and gives the stresses. Our own scripts combine them and fit the constants."}, "notes": ["The DFT code strained the relaxed crystal in r²SCANh. Its stresses aren't corrected for its coarse k-mesh, since we make no such correction for a magnetic insulator."], "values": {"bulk_modulus_in_GPa": 52, "shear_modulus_in_GPa": 25, "Young's_modulus_in_GPa": 65}, "structure": {"cell": {"a": 6.978, "b": 7.633, "c": 7.595, "beta": 115.94}, "sites": [["Fe", "4c", 0.25, 0.25, 0], ["H", "8f", 0.0846, 0.0334, 0.7063], ["S", "4e", 0, 0.4096, 0.25], ["O", "4e", 0, 0.8917, 0.25], ["O", "8f", 0.0176, 0.3009, 0.0994], ["O", "8f", 0.1916, 0.476, 0.8397]], "relaxed_in": "r²SCANh", "starting_structure": "a measured one from the Crystallography Open Database"}, "notes_on_the_results": {"notes": ["Elastic constants in GPa (atoms relaxed under strains of about 1%, x along a and y in the plane of a and b): C₁₁ = 128, C₁₂ = 60.6, C₁₃ = 35.2, C₂₂ = 72.4, C₂₃ = 25.6, C₃₃ = 69.1, C₄₄ = 24.2, C₅₅ = 34.0, C₆₆ = 30.4, C₁₅ = −25.2, C₂₅ = −4.5, C₃₅ = −2.6, C₄₆ = 5.2.", "A polycrystal, by Hill's mean: bulk modulus 52.2 GPa, shear modulus 25.4 GPa, Young's modulus 65.5 GPa, Poisson's ratio 0.29."]}, "run_times": {"this_calculation": ["r²SCANh relaxation in a fixed cell for the elastic constants, 9 runs (36 atoms, 20 k-points, spin-polarised): from 77 s to 4.7 min (both of those: 6 steps) on 16 vCPUs, summing to 24 min."]}}